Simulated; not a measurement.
{"formula": "In2GaF5", "space_group": "C2/c", "property": "large polarons", "method": {"name": "r²SCAN+rVV10, by Fröhlich's model and Feynman's solution of it, from the band masses, the Born charges and the vibrations at Γ, with the response to a field in r²SCAN", "program": "dft", "known_error": "In our tests on six simple semiconductors and halides, the electrons' coupling lay within 20% of the value that follows from measurements in five (listed by Devreese, arXiv:cond-mat/0004497) and was half of it in CuCl (whose measured phonon we took from memory), and holes, edges of d or f bands and compounds of Pb, Bi or Po weren't tested."}, "notes": ["Spin–orbit coupling is left out. Where an edge is made of the levels of In, other than s levels, it can change that carrier's mass severalfold, and the other values change with the mass.", "Masses are in electron masses, at the polar phonons' energy from each band edge, and α is the Fröhlich coupling. The model leaves out short-range forces, which can trap a carrier whatever its α.", "Here k is in the reciprocal vectors of the cell that is given.", "The remaining notes are on the crystal's structure and ground state.", "The gap of a halide in r²SCAN+rVV10 is typically 25 to 35% too narrow, by our tests."], "caution": "Some of these results are doubtful; see the notes after them.", "structure": {"cell": {"a": 17.785, "b": 4.967, "c": 7.229, "beta": 123.61}, "sites": [["In", "8f", 0.1591, 0.5361, 0.5122], ["Ga", "4a", 0, 0, 0], ["F", "4e", 0, 0.8447, 0.25], ["F", "8f", 0.062, 0.3107, 0.1622], ["F", "8f", 0.111, 0.1574, 0.6039]], "relaxed_in": "r²SCAN+rVV10", "starting_structure": "a calculated one from the Alexandria database"}, "values": {"electron_frohlich_coupling": 3.49, "electron_polaron_binding_meV": 104, "electron_polaron_mass_m_e": 1.2, "hole_frohlich_coupling": 6.18, "hole_polaron_binding_meV": null, "hole_polaron_mass_m_e": null, "mean_longitudinal_polar_phonon_meV": 28}, "ground_state": {"method": "r²SCAN+rVV10", "program": "dft", "energy_above_hull_meV_per_atom": 35, "magnetic_order": "none"}, "notes_on_the_results": {"notes": ["ε∞ is 3.91 and ε₀ is 21.7, and 1/ε∞ − 1/ε₀, as a mean over directions, is 0.204. The longitudinal polar modes that screen most lie between 9 and 70 meV. One mean stands for them only roughly.", "Electrons, at a point near k = (1, 0.33, 0): the conductivity mass is 0.53, and α uses ⟨√m⟩² = 0.54. Summed over the polar modes, α is 3.49, and with a mean phonon of 28 meV the length √(ħ/2mω) is 15.8 Å. The polaron is bound by 104 meV, and its mass is 1.2.", "Holes, at a point near k = (1.1, 0, −0.31): the conductivity mass is 1.4, and α uses ⟨√m⟩² = 1.7. Summed over the polar modes, α is 6.18, and with a mean phonon of 29 meV the length √(ħ/2mω) is 8.7 Å. The polaron is bound by 201 meV, and its mass is 38. With the band's anisotropy, the coupling is taken to add to the polaron's mass as α = 7.76 would in a round band. By direction and band, the masses run from about 0.69 to 3.4 or more, so one mass stands for them only roughly. The polaron's binding and mass count as no value, since so strongly coupled a carrier may well trap itself and hop, which a large polaron's model doesn't describe.", "The remaining notes are on the crystal's structure and ground state.", "The crystal's relaxation moved far from the starting structure."]}, "run_times": {"this_property": ["r²SCAN+rVV10 finite-difference Γ-point phonons with their ground state (16 atoms, 72 k-points): 1.9 min on 16 vCPUs (AMD EPYC).", "r²SCAN DFPT permittivity and Born charges with their ground state (16 atoms, 72 k-points, further k-points of its own for the field's response): 32 s on 16 vCPUs (AMD EPYC).", "r²SCAN+rVV10 single point with band energies, 2 runs (16 atoms, 50 k-points, bands at 197 k-points): 16 s each on 16 vCPUs (AMD EPYC).", "r²SCAN+rVV10 single point with band energies, 2 runs (16 atoms, 50 k-points, bands at 1 k-point): 10 s each on 4 vCPUs (AMD EPYC).", "Together these used 48 vCPU-minutes."]}}